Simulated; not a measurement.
{"formula": "CaIrSn2", "space_group": "Cmcm", "property": "optical response and colour of a metal", "method": {"name": "r²SCAN", "program": "dft", "known_error": "In our tests on 21 metals, its reflectance near 633 nm missed the measured one by 4 percentage points in the median, but by 19 to 28 in copper, TiN and AuAl₂, and in an earlier test by 38 in VN."}, "notes": ["The spectrum is that of independent particles, without local fields or spin–orbit coupling. The free electrons' damping isn't calculated, but taken as 0.1 eV. The transitions between bands are smeared by 0.1 eV, and their lifetimes, which would smooth peaks and dips, are left out.", "A reflectance is a flat surface's at normal incidence, and the colour is that of its mirror reflection in daylight. They and ε are means over polarisations. The film is free-standing and has that mean ε, and the sunlight is AM1.5G. The sphere is far smaller than the wavelength, and a value for a range is a mean over photon energy.", "The lowest plasmon is taken as the first energy at which ε₁ rises through zero with an ε₂ under 2, or under 5 if that zero is sharp. The strongest peak of energy loss can lie far higher. Over 8 eV ε₁ often grazes zero, so the plasmon can be many eV wide, and another zero could have counted. Its energy hasn't been tested against measurement."], "structure": {"cell": {"a": 4.325, "b": 10.876, "c": 7.566}, "sites": [["Ca", "4c", 0, 0.0673, 0.25], ["Ir", "4c", 0, 0.7884, 0.25], ["Sn", "8f", 0, 0.3549, 0.0467]], "relaxed_in": "r²SCAN", "starting_structure": "a calculated one from the Materials Project"}, "values": {"unscreened_plasma_energy_of_free_electrons_eV": 4.04, "least_unscreened_plasma_energy_over_polarisations_eV": 3.3, "polarisation_of_plasmon_and_onset": "along a", "lowest_plasmon_eV": 15.49, "interband_onset_eV": null, "reflectance_percent": {"450 nm": 45, "550 nm": 47, "633 nm": 45, "650 nm": 45}, "permittivity_at_633_nm": {"ε1": 3.9, "ε2": 15}, "interband_ε2": {"0.5 eV": 43, "0.75 eV": 26, "1 eV": 15, "1.25 eV": 18, "1.5 eV": 19, "2 eV": 15, "3 eV": 13, "5 eV": 8.6}, "colour_CIELAB": {"L*": 74, "a*": -2, "b*": 1, "C*": 2}, "sunlight_absorbed_by_an_opaque_piece_percent": 48, "daylight_through_a_10_nm_film_percent": 29, "width_of_hyperbolic_range_eV": 0.0, "absorption_of_a_small_sphere_in_water_um2_per_um3": {"400 to 700 nm": 15, "700 to 1350 nm": 7.2}, "mean_interband_ε2_from_800_to_2500_nm": 22}, "ground_state": {"method": "r²SCAN", "program": "dft", "energy_above_hull_meV_per_atom": 0, "magnetic_order": "none"}, "notes_on_the_results": {"notes": ["The free electrons' plasma energy is 4.04 eV (4.7 along a, 3.3 along b and 4.0 along c). The plasmon is given for light polarised along a, where the crystal conducts best. That polarisation's ε₁ first rises through zero at 1.42 eV, but with an ε₂ of 16 that is too damped to count as a plasmon. The lowest zero that is sharp, or has little loss, is the plasmon at 15.49 eV.", "Up to 8 eV, the mean ε₂ of the transitions between bands has a local peak of 19 at 1.4 eV. For light polarised along a, the ε₂ of the transitions between bands is already over 1 at 0.3 eV, the lowest energy that is looked at, so no onset is given. A clear window, in which it stays under 1 just above the plasmon, is looked for only where the plasmon lies under 5 eV.", "At 633 nm, depending on the polarisation, it reflects 44% along a, 50% along b and 40% along c, a contrast of 10 points.", "The absorption of a small sphere of it in water has no strong, clear peak between 0.5 and 5 eV, but rises to 55 μm² per μm³ by 5 eV. The sphere's plasmon needs ε₁ near −3.5 and a small ε₂.", "From 2.93 eV to 5.25 eV, ε₁ is negative for one polarisation and positive for another, and that is the widest of several such stretches. But to count as hyperbolic it has to be larger in size than ε₂ in both, and no such range is 0.05 eV wide. Within that stretch it comes nearest at 4.80 eV, where ε is 0.68 + 9.7i along a, 1.5 + 7.7i along b and −3.2 + 7.6i along c."]}, "run_times": {"this_property": ["r²SCAN single point with independent-particle optics (8 atoms, 320 k-points, 71 empty bands): 27 min on 4 vCPUs (AMD EPYC)."]}}